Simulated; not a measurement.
{"formula": "TaIr2Zn", "space_group": "Pmmm", "property": "Mössbauer parameters", "of": {"nucleus": "193Ir"}, "method": {"name": "r²SCAN", "program": "dft", "known_error": "These runs use's own PAW data, which differ from the ground state's."}, "notes": ["Spin–orbit coupling is left out, which can move the gradients at and beside Ta and Ir. In our tests it moved some heavy elements' by next to nothing, and Bi's in Bi₂Se₃ by over half."], "caution": "The crystal's structure or ground state is in some doubt; see the notes after the results.", "values": {"sites": {"Ir": {"isomer_shift_mm_per_s": 0.42, "quadrupole_splitting_mm_per_s": 2.73, "Vzz_1e21_V_per_m2": 17.7, "asymmetry": 0.01, "Vzz_axis": "along b"}}}, "structure": {"cell": {"a": 2.911, "b": 3.531, "c": 5.771}, "sites": [["Ta", "1a", 0, 0, 0], ["Ir", "2t", 0.5, 0.5, 0.2573], ["Zn", "1c", 0, 0, 0.5]], "relaxed_in": "r²SCAN", "starting_structure": "a calculated one from the Alexandria database"}, "ground_state": {"method": "r²SCAN", "program": "dft", "energy_above_hull_meV_per_atom": 59, "magnetic_order": "none"}, "notes_on_the_results": {"notes": ["The parameters are for atoms at rest. Velocities are for the γ ray of 73 keV. The splitting has the sign of eQVzz, for the ground level's tabulated quadrupole moment Q of +751 mb (Stone, IAEA, INDC(NDS)-0833, 2021).", "By Löwdin's projections in the DFT code, Ir's d orbitals hold 8.12 electrons, and dxy + dx²−y² − (dxz + dyz)/2 − dz² is −0.05, with z along the axis of Vzz. These counts move charge from anions to cations, so they compare only between sites with like neighbours, and to about 0.03 electron. A positive imbalance makes Vzz more positive, but uneven p orbitals, which aren't counted, often outweigh it.", "The isomer shift is against Ir metal, from the density at the nucleus by a straight line that is fitted to the measured shifts of 7 sites. So few sites make the known error itself unsure, and five of them are complex ions, which we calculated in salts of our own choice.", "The remaining notes are on the crystal's structure and ground state.", "The crystal lies 59 meV per atom above another structure of this formula, one from Alexandria in space group I4/mmm."]}, "run_times": {"this_property": ["r²SCAN single point with electric field gradients (4 atoms, 16,632 k-points): 3.2 min on 4 vCPUs (Intel Xeon).", "r²SCAN single point with electric field gradients on a coarser k-mesh as a check (4 atoms, 6,400 k-points): 2.5 min on 4 vCPUs (Intel Xeon).", "r²SCAN single point (4 atoms, 3,328 k-points): 47 s on 4 vCPUs (Intel Xeon).", "Together these used 26 vCPU-minutes."]}}